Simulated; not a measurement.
{"material": "amorphous Al₆₅Si₃₅ oxynitride with 37% N", "nominal_atomic_percent": {"Al": 26.93, "N": 21.67, "O": 36.9, "Si": 14.5}, "how_its_cells_were_made": "The learned potential PET-MAD-S 1.6 cooled 6 melts of about 99 atoms (starting temperature 3700 to 4300 K) at 82 to 94 K/ps, with its pressure corrected to DFT's, to 45% of their starting temperature, and then to 300 K in a few ps. VASP, in r²SCAN+rVV10 without spin, then relaxed each glass's atoms and volume at 0 K. Springs kept the hot anions from pairing. So fast a quench leaves more disorder than a real glass has, and the composition may really crystallise or unmix.", "cell": "Number 6 of 6. One cell's values scatter about the glass's.", "atoms_in_the_cell": {"Al": 28, "N": 22, "O": 37, "Si": 14}, "structure": {"method": "A learned potential's quench, last relaxed in r²SCAN+rVV10 by our DFT code.", "cubic_cell_side_angstrom": 10.325, "positions_angstrom": {"Al": [[1.08, 9.57, 9.87], [3.64, 4.16, 9.03], [10.21, 0.98, 1.61], [2.77, 0.13, 2.13], [2.45, 7.04, 8.38], [0.59, 4.89, 8.98], [1.55, 1.93, 4.24], [4.51, 2.78, 1.27], [1.84, 6.68, 5.86], [8.04, 4.79, 3.25], [8.55, 6.1, 0.27], [5.08, 5.5, 2.99], [6.78, 3.99, 8.32], [9.17, 8.17, 2.5], [0.73, 9.35, 4.69], [7.51, 1.0, 8.1], [3.09, 9.85, 8.19], [8.53, 9.2, 10.26], [4.83, 7.58, 6.38], [3.64, 7.89, 0.61], [6.1, 4.9, 5.62], [0.0, 4.15, 5.95], [8.37, 9.09, 5.65], [0.25, 0.98, 7.12], [2.13, 1.98, 9.64], [7.65, 3.14, 0.95], [5.89, 0.44, 0.83], [4.67, 1.8, 7.41]], "N": [[10.18, 9.68, 6.35], [7.89, 7.76, 1.01], [0.07, 1.78, 3.19], [0.35, 2.3, 5.73], [8.74, 7.5, 6.73], [4.7, 0.21, 8.35], [0.01, 5.75, 0.1], [2.2, 0.17, 4.03], [7.05, 10.16, 9.61], [2.89, 3.18, 3.97], [4.14, 1.24, 5.7], [3.45, 6.05, 3.8], [5.69, 7.22, 2.78], [7.61, 6.1, 8.96], [2.65, 8.54, 9.44], [5.47, 7.87, 8.11], [1.55, 0.62, 0.76], [9.91, 8.86, 9.11], [9.2, 1.52, 8.14], [5.98, 6.66, 5.46], [9.88, 4.99, 7.49], [5.23, 4.92, 8.63]], "O": [[3.32, 6.78, 6.8], [1.27, 4.92, 2.5], [5.22, 9.03, 0.85], [9.51, 9.02, 4.02], [5.49, 2.16, 3.69], [1.78, 7.86, 4.53], [6.36, 2.33, 7.79], [4.88, 3.68, 5.86], [1.35, 5.12, 5.18], [4.2, 1.01, 1.59], [7.11, 9.92, 7.06], [7.06, 8.88, 4.52], [7.79, 2.84, 2.71], [4.78, 4.34, 1.82], [8.1, 3.54, 9.48], [6.41, 4.68, 3.91], [2.59, 6.51, 0.89], [0.36, 7.38, 2.14], [9.17, 2.04, 0.6], [1.03, 7.36, 7.32], [0.66, 3.1, 9.36], [4.18, 8.69, 4.77], [3.12, 8.65, 2.29], [9.46, 9.73, 1.38], [6.89, 0.39, 2.32], [1.6, 0.61, 8.46], [5.35, 6.78, 0.21], [3.18, 3.15, 0.16], [7.43, 4.74, 6.78], [2.3, 5.31, 8.73], [8.0, 1.42, 4.7], [9.15, 3.98, 4.53], [6.11, 2.29, 0.56], [7.96, 4.87, 1.44], [2.68, 9.49, 6.55], [8.2, 6.64, 3.59], [3.28, 2.65, 8.14]], "Si": [[6.98, 1.57, 3.38], [9.42, 2.54, 9.38], [6.76, 7.36, 4.15], [2.29, 4.78, 3.74], [3.39, 10.15, 5.26], [5.91, 6.43, 8.98], [6.02, 9.46, 8.35], [6.21, 7.76, 1.29], [4.34, 2.62, 4.75], [1.07, 6.15, 1.37], [3.28, 7.73, 3.67], [9.39, 2.29, 4.41], [8.46, 5.97, 7.43], [10.0, 8.36, 7.5]]}}, "density": {"method": "The volume that VASP's r²SCAN+rVV10 gave after the learned potential's quench.", "known_error": "It was 4% from the measured density (root mean square) in 45 oxide glasses and dense films.", "g_per_cm3": 3.09}, "thermal_conductivity": {"method": "Calculated by the harmonic theory of Allen and Feldman, in r²SCAN+rVV10 without spin, by our plane-wave PAW DFT code. That relaxed the cell's atoms again at its volume, to 0.003 eV/Å, and found its force constants by perturbation theory, at 500 eV and Γ. They were interpolated to 4×4×4 wavevectors, with the long-ranged forces of the Born charges. A mode's diffusivity sums its couplings to the others by the heat flux, and we gave that sum's delta function a Gaussian's standard deviation of 1.6 meV, which is four spacings of the lower half of the modes. The modes have Bose–Einstein statistics, and the structure is frozen at every temperature. Anharmonicity, the long free paths of sound waves, any electrons' heat and a film's interfaces are left out.", "known_error": "It usually reads low, and it failed its check on films. For about 55 bulk oxide glasses at room temperature, it gave a median 0.8 of the measured value, and 0.65 to 1.1 for eight in ten. About a quarter of those were measured as diffusivities, which we multiplied by our own heat capacities. For 19 oxide and nitride films the median was 0.8 too, but that range was 0.5 to 1.6, and it predicted the changes between one laboratory's films no better than assuming none. In–Zn and In–Ga–Zn oxides read 0.45 to 0.75, and no oxide of Hf or Zr could be checked. Other temperatures are nearly unchecked, and the cold values can be much lower still, as Si₃N₄'s was at 100 K.", "cautions": ["Some of these results are doubtful; see the notes after them."], "at_300_k_w_per_m_k": 1.42, "along_x_y_and_z_at_300_k_w_per_m_k": [1.47, 1.5, 1.29], "by_temperature_w_per_m_k": {"100 K": 0.542, "150 K": 0.864, "200 K": 1.11, "250 K": 1.29, "300 K": 1.42, "400 K": 1.59, "500 K": 1.69, "600 K": 1.76}, "notes_on_the_results": {"cautions": ["In this cell, halving or doubling the Gaussian changes the value at 100 K by 12%."]}}, "dielectric_response": {"method": "Perturbation theory in r²SCAN+rVV10 by our DFT code, on a shifted 2×2×2 mesh, with the ions' part from the harmonic modes at Γ. One soft mode can dominate that part in a cell.", "known_error": "These weren't themselves checked against measurements. In 356 oxide cells both constants were a median 2% above those of a method in VASP, whose static constant erred by about 25% against measured oxides. That one was 1.6 to 1.8 times too high for five of nine films with much La or Zr, and only 0.4 to 0.6 of the four highest measured constants, those of Nb₂O₅, SrTa₂O₆, LaLuO₃ and a bismuth borate.", "electronic_dielectric_constant": 3.29, "static_dielectric_constant": 9.05, "mean_born_charges_e": {"Al": 2.77, "N": -2.26, "O": -1.94, "Si": 3.15}}, "run_times": ["r²SCAN+rVV10 relaxation, perturbation theory with a field and Allen–Feldman sums in our DFT code (101 atoms): 327 s on 16 vCPUs (AMD EPYC)."]}